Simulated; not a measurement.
{"material": "amorphous Al₂Sr₂O₅ on SiGe", "family": "amorphous insulators on silicon, germanium and other cubic channels", "design": {"channel": "SiGe", "host": "Sr", "guest": "Al", "share": 0.5, "nitrogen": 0}, "what": "one periodic stack of amorphous Al₂Sr₂O₅ and SiGe(001), with two interfaces", "formula": "Al28Sr28Ge44O86Si44", "method": "A stack is periodic, with two abrupt interfaces on SiGe(001), and has no native oxide, interlayer, hydrogen or fixed charge. The insulator has just enough extra anions to take the electrons of the faces' cut bonds. The channel is an unstrained, ordered cell of eight atoms, and not a random alloy. The insulator was melted and quenched between the faces by the learned potential PET-MAD, with every mass set to 25 u, under restraints that keep the channel whole, its back bonds free of anions, the anions apart and the film unpolarised. Then r²SCAN relaxed it for up to about eight steps at one k-point, with the channel's inner planes held, and lined up the two sides by the potentials at their atoms. The insulator's edges are medians over 6 cells of the glass alone, which PET-MAD quenched and r²SCAN relaxed. They are from PBE0 with 1/ε∞ of exact exchange, in one snapshot of PET-MAD's zero-point and 300 K vibrations. The channel's edges are HSE06's at r²SCAN's lattice, with the valence edge raised as spin–orbit coupling raises r²SCAN's. The code is our DFT code, but for the channel's lattice and spin–orbit shift and the glass's ε∞, which are VASP's.", "check_against_measurements": {"summary": "This method failed its check, against internal photoemission from one group on 12 channels and photoemission from seven groups on silicon. Between channels, a change in the insulator's conduction edge over the channel's valence edge was 0.68 eV off (root mean square), where 0.5 was allowed and predicting no change gives 0.70. A change of insulator was 0.69 eV off for electrons, against 0.64, and 0.87 for holes, against 0.92. Without silica, both were about twice as far off as predicting no change. Against internal photoemission, the conduction edges of insulators other than silica lay 0.5 eV too low on silicon, on average, and 0.5 eV too high on germanium. Barriers for holes were 0.7 eV too high on average, and Al₂O₃'s and HfO₂'s on silicon 0.9 to 2.3 eV too high. Nine of the alloy channels weren't compared, SiGe among them. The channel's gap, which the barrier for electrons subtracts, is unchecked, as are the density, the permittivity and the bonds.", "properties": {}}, "caveats": ["The potential feels no long-range field, and it sets where the ions near the interface end up, and so the interface's dipole. Melting eight pairs again in r²SCAN moved their mean barriers by up to 0.7 eV, and the standard errors leave that out.", "A stack has a gap if r²SCAN gives it over 0.3 eV at its one k-point. The others are averaged in, and the mean is unsound if they are the majority.", "By our own rule, a cell is partly crystallised if its cations' strongest Bragg peak is over half a perfect crystal's. Glassy ones have 0.15 to 0.4 of it, and some lie between.", "The hybrid's gaps of these glasses can miss those of real films by about 2 eV either way. Silica's is 9.9 eV against a measured 8.9 (Afanas'ev and Stesmans, 2000)."], "this_stack": {"electron_barrier_ev": 2.369, "hole_barrier_ev": 2.894, "r2scan_gap_at_one_k_point_ev": 0.958}, "mean_of_all_stacks": {"electron_barrier_ev": 2.245, "hole_barrier_ev": 3.019, "percent_with_a_gap": 80.0}, "partly_crystallised": false, "strongest_bragg_peak_of_the_cations": 0.224, "mean_atom_of_the_channel_faces": {"bonds_to_insulator_anions": 2.062, "bonds_to_insulator_cations": 0.062, "bonds_along_the_face": 0.0, "share_with_under_four_bonds": 0.0}, "largest_force_left_ev_angstrom": 0.069, "quench_ps": 13.8, "structure_from_learned_potential": {"lattice_angstrom": [[11.106, 0.0, 0.0], [0.0, 11.106, 0.0], [0.0, 0.0, 33.15]], "sites_fractional": [["Si", 0.9813, 0.9803, 0.4199], ["Ge", 0.2729, 0.2595, 0.4131], ["Si", 0.0306, 0.5178, 0.4187], ["Ge", 0.2424, 0.7417, 0.4177], ["Si", 0.532, 0.0238, 0.4184], ["Ge", 0.7432, 0.2375, 0.4126], ["Si", 0.489, 0.4685, 0.4219], ["Ge", 0.7664, 0.7749, 0.4121], ["Si", 0.1251, 0.3761, 0.3759], ["Ge", 0.3892, 0.1192, 0.3746], ["Si", 0.1216, 0.8775, 0.3776], ["Ge", 0.392, 0.6229, 0.3806], ["Si", 0.6206, 0.3762, 0.3751], ["Ge", 0.8904, 0.1236, 0.3757], ["Si", 0.6197, 0.8816, 0.3744], ["Ge", 0.8853, 0.622, 0.3772], ["Si", 0.0067, 0.2519, 0.3345], ["Ge", 0.2474, 0.0009, 0.3357], ["Si", 0.0047, 0.7509, 0.3349], ["Ge", 0.2535, 0.5058, 0.3362], ["Si", 0.5048, 0.2501, 0.3333], ["Ge", 0.751, 0.0045, 0.3344], ["Si", 0.5033, 0.7491, 0.3355], ["Ge", 0.7489, 0.5028, 0.3356], ["Si", 0.1223, 0.125, 0.2932], ["Ge", 0.3778, 0.375, 0.2932], ["Si", 0.1223, 0.625, 0.2932], ["Ge", 0.3778, 0.875, 0.2932], ["Si", 0.6223, 0.125, 0.2932], ["Ge", 0.8778, 0.375, 0.2932], ["Si", 0.6223, 0.625, 0.2932], ["Ge", 0.8778, 0.875, 0.2932], ["Si", 0.0027, 0.0, 0.2513], ["Ge", 0.2472, 0.25, 0.2513], ["Si", 0.0027, 0.5, 0.2513], ["Ge", 0.2472, 0.75, 0.2513], ["Si", 0.5027, 0.0, 0.2513], ["Ge", 0.7472, 0.25, 0.2513], ["Si", 0.5027, 0.5, 0.2513], ["Ge", 0.7472, 0.75, 0.2513], ["Si", 0.1223, 0.375, 0.2094], ["Ge", 0.3778, 0.125, 0.2094], ["Si", 0.1223, 0.875, 0.2094], ["Ge", 0.3778, 0.625, 0.2094], ["Si", 0.6223, 0.375, 0.2094], ["Ge", 0.8778, 0.125, 0.2094], ["Si", 0.6223, 0.875, 0.2094], ["Ge", 0.8778, 0.625, 0.2094], ["Si", 0.0027, 0.25, 0.1675], ["Ge", 0.2472, 0.0, 0.1675], ["Si", 0.0027, 0.75, 0.1675], ["Ge", 0.2472, 0.5, 0.1675], ["Si", 0.5027, 0.25, 0.1675], ["Ge", 0.7472, 0.0, 0.1675], ["Si", 0.5027, 0.75, 0.1675], ["Ge", 0.7472, 0.5, 0.1675], ["Si", 0.1223, 0.125, 0.1256], ["Ge", 0.3778, 0.375, 0.1256], ["Si", 0.1223, 0.625, 0.1256], ["Ge", 0.3778, 0.875, 0.1256], ["Si", 0.6223, 0.125, 0.1256], ["Ge", 0.8778, 0.375, 0.1256], ["Si", 0.6223, 0.625, 0.1256], ["Ge", 0.8778, 0.875, 0.1256], ["Si", 0.0053, 0.9967, 0.0824], ["Ge", 0.2406, 0.2562, 0.0839], ["Si", 0.9973, 0.5084, 0.0823], ["Ge", 0.2533, 0.7517, 0.0816], ["Si", 0.5007, 0.0033, 0.0821], ["Ge", 0.741, 0.2544, 0.0822], ["Si", 0.5051, 0.5022, 0.0832], ["Ge", 0.7389, 0.7578, 0.0842], ["Si", 0.1153, 0.3823, 0.0408], ["Ge", 0.3775, 0.1408, 0.042], ["Si", 0.1371, 0.8805, 0.037], ["Ge", 0.4048, 0.6449, 0.0405], ["Si", 0.6164, 0.3809, 0.0374], ["Ge", 0.8779, 0.1281, 0.0443], ["Si", 0.6093, 0.8695, 0.0397], ["Ge", 0.8632, 0.6311, 0.0413], ["Si", 0.0056, 0.2374, 0.001], ["Ge", 0.2351, 0.0426, 0.9974], ["Si", 0.9359, 0.7693, 0.9904], ["Ge", 0.2708, 0.5036, 0.0082], ["Si", 0.4655, 0.2819, 0.9961], ["Ge", 0.7538, 0.9947, 0.0028], ["Si", 0.5267, 0.723, 0.9799], ["Ge", 0.7426, 0.5094, 0.9968], ["Sr", 0.4054, 0.7345, 0.663], ["Al", 0.7303, 0.7701, 0.7214], ["O", 0.5525, 0.4039, 0.7619], ["O", 0.3919, 0.2151, 0.7987], ["Al", 0.1557, 0.687, 0.6006], ["O", 0.0797, 0.7888, 0.001], ["Al", 0.8779, 0.4194, 0.9421], ["O", 0.0609, 0.4398, 0.7325], ["O", 0.5234, 0.3965, 0.8496], ["Sr", 0.2555, 0.9919, 0.4911], ["O", 0.9433, 0.716, 0.943], ["Al", 0.5218, 0.9765, 0.6796], ["O", 0.8369, 0.5272, 0.6387], ["O", 0.4127, 0.0597, 0.5375], ["O", 0.7879, 0.6767, 0.5364], ["O", 0.2594, 0.7806, 0.4681], ["Al", 0.7865, 0.3902, 0.6621], ["O", 0.0091, 0.4376, 0.8462], ["O", 0.3282, 0.5307, 0.8845], ["Al", 0.4175, 0.5268, 0.609], ["O", 0.5124, 0.6489, 0.8345], ["Al", 0.861, 0.4842, 0.8529], ["O", 0.3584, 0.3799, 0.9841], ["O", 0.2549, 0.5601, 0.5909], ["O", 0.3771, 0.375, 0.4318], ["Al", 0.916, 0.7512, 0.5588], ["Al", 0.8781, 0.7764, 0.8935], ["Al", 0.9024, 0.6684, 0.6462], ["O", 0.7238, 0.8236, 0.8974], ["Sr", 0.1532, 0.6042, 0.8366], ["O", 0.2509, 0.6859, 0.7168], ["O", 0.445, 0.6548, 0.9454], ["Sr", 0.6678, 0.0392, 0.7676], ["Sr", 0.1725, 0.5984, 0.5036], ["O", 0.2413, 0.1975, 0.4606], ["Al", 0.804, 0.2559, 0.8066], ["O", 0.344, 0.1881, 0.8847], ["Sr", 0.6382, 0.2406, 0.889], ["O", 0.6058, 0.8335, 0.6945], ["O", 0.5541, 0.9905, 0.6273], ["O", 0.5281, 0.8896, 0.8057], ["Al", 0.4223, 0.5155, 0.8426], ["O", 0.302, 0.0218, 0.9485], ["O", 0.6368, 0.8995, 0.5263], ["O", 0.8787, 0.9004, 0.984], ["O", 0.9895, 0.4753, 0.463], ["O", 0.0809, 0.2175, 0.8983], ["Sr", 0.6476, 0.8223, 0.6004], ["O", 0.8783, 0.224, 0.852], ["O", 0.0624, 0.6965, 0.5565], ["Sr", 0.4179, 0.2991, 0.5054], ["Sr", 0.326, 0.0037, 0.6027], ["Al", 0.7487, 0.8073, 0.507], ["O", 0.3689, 0.9343, 0.6842], ["Sr", 0.933, 0.0845, 0.9192], ["Sr", 0.4421, 0.6196, 0.7547], ["O", 0.1462, 0.0941, 0.6441], ["Sr", 0.9375, 0.5944, 0.7471], ["Sr", 0.3558, 0.0014, 0.7604], ["Al", 0.0819, 0.6218, 0.9402], ["O", 0.4821, 0.988, 0.4622], ["Al", 0.2424, 0.2198, 0.6506], ["O", 0.5517, 0.4888, 0.4644], ["Sr", 0.6937, 0.5099, 0.5855], ["O", 0.5452, 0.0932, 0.7139], ["O", 0.1506, 0.2462, 0.821], ["O", 0.2027, 0.3866, 0.5266], ["O", 0.9133, 0.2785, 0.9644], ["Al", 0.251, 0.402, 0.5761], ["O", 0.7791, 0.4105, 0.7161], ["O", 0.9661, 0.894, 0.8753], ["O", 0.7251, 0.0407, 0.9509], ["O", 0.7861, 0.4262, 0.8974], ["O", 0.8824, 0.1457, 0.5249], ["O", 0.6464, 0.3589, 0.6389], ["Sr", 0.4869, 0.3051, 0.6899], ["O", 0.0658, 0.7232, 0.7851], ["O", 0.1366, 0.6162, 0.4273], ["O", 0.0233, 0.0298, 0.4637], ["O", 0.7899, 0.8586, 0.7612], ["O", 0.1756, 0.3265, 0.6144], ["O", 0.6505, 0.2181, 0.8135], ["O", 0.8493, 0.6439, 0.8617], ["Al", 0.6336, 0.9327, 0.9239], ["O", 0.2193, 0.5746, 0.9626], ["Al", 0.4166, 0.1037, 0.9222], ["O", 0.3172, 0.7683, 0.7926], ["O", 0.6367, 0.1227, 0.4257], ["Al", 0.0314, 0.2792, 0.8538], ["O", 0.7916, 0.4303, 0.8032], ["O", 0.751, 0.3698, 0.5361], ["O", 0.1547, 0.918, 0.7445], ["O", 0.6174, 0.1626, 0.5156], ["O", 0.5492, 0.8526, 0.959], ["O", 0.8737, 0.8856, 0.4284], ["O", 0.6859, 0.6292, 0.7512], ["Al", 0.7569, 0.2337, 0.5109], ["Sr", 0.228, 0.3523, 0.7657], ["Sr", 0.0047, 0.1887, 0.5995], ["O", 0.7953, 0.2853, 0.4604], ["O", 0.892, 0.8759, 0.5232], ["Sr", 0.2286, 0.3527, 0.9213], ["O", 0.4152, 0.4001, 0.5747], ["O", 0.0612, 0.6621, 0.6425], ["O", 0.8545, 0.7245, 0.6926], ["O", 0.1008, 0.0467, 0.5416], ["Sr", 0.6996, 0.7618, 0.8169], ["O", 0.3279, 0.5047, 0.8013], ["Sr", 0.0021, 0.947, 0.7945], ["Al", 0.2815, 0.1633, 0.8361], ["O", 0.7224, 0.733, 0.4611], ["O", 0.2513, 0.2849, 0.6981], ["O", 0.3876, 0.1948, 0.6329], ["Sr", 0.194, 0.9238, 0.8887], ["Sr", 0.7655, 0.5116, 0.4811], ["Sr", 0.1783, 0.4957, 0.6751], ["O", 0.4929, 0.2171, 0.9528], ["Al", 0.4251, 0.7948, 0.8308], ["Al", 0.5209, 0.3075, 0.8045], ["Al", 0.5447, 0.0214, 0.5119], ["Sr", 0.0517, 0.2701, 0.4885], ["Sr", 0.5691, 0.1972, 0.5975], ["O", 0.862, 0.1608, 0.7702], ["O", 0.6514, 0.6403, 0.9762], ["O", 0.3969, 0.509, 0.661], ["Sr", 0.9723, 0.2542, 0.7159], ["O", 0.0165, 0.4838, 0.9334], ["O", 0.5398, 0.0342, 0.899], ["O", 0.105, 0.1407, 0.9816], ["O", 0.5205, 0.6424, 0.6013], ["O", 0.3634, 0.7892, 0.8793], ["Sr", 0.145, 0.8917, 0.674], ["O", 0.1608, 0.7044, 0.9045], ["O", 0.2498, 0.8035, 0.6137], ["O", 0.8892, 0.2746, 0.6518], ["Al", 0.1946, 0.7692, 0.7583], ["Al", 0.9691, 0.0154, 0.5162], ["Al", 0.3201, 0.667, 0.9124], ["O", 0.8622, 0.7724, 0.6075], ["Sr", 0.6283, 0.6025, 0.9029], ["Al", 0.6978, 0.4674, 0.7568], ["O", 0.2402, 0.0148, 0.8267]]}, "structure_after_r2scan": {"lattice_angstrom": [[11.106, 0.0, 0.0], [0.0, 11.106, 0.0], [0.0, 0.0, 33.15]], "sites_fractional": [["Si", 0.9774, 0.9754, 0.4209], ["Ge", 0.2684, 0.2579, 0.4144], ["Si", 0.0267, 0.5141, 0.419], ["Ge", 0.2375, 0.7364, 0.4193], ["Si", 0.5286, 0.021, 0.4188], ["Ge", 0.7398, 0.2314, 0.4141], ["Si", 0.4854, 0.4635, 0.4231], ["Ge", 0.7659, 0.7705, 0.4131], ["Si", 0.1222, 0.3722, 0.3765], ["Ge", 0.3858, 0.1193, 0.3755], ["Si", 0.1199, 0.8736, 0.3788], ["Ge", 0.3897, 0.6219, 0.3822], ["Si", 0.6189, 0.3715, 0.3764], ["Ge", 0.888, 0.1213, 0.3766], ["Si", 0.6189, 0.8768, 0.3759], ["Ge", 0.8827, 0.62, 0.3775], ["Si", 0.0039, 0.2496, 0.3344], ["Ge", 0.2456, 0.9984, 0.3358], ["Si", 0.0029, 0.7492, 0.335], ["Ge", 0.2521, 0.5034, 0.3368], ["Si", 0.503, 0.2481, 0.3335], ["Ge", 0.7486, 0.0012, 0.3348], ["Si", 0.5013, 0.7475, 0.3357], ["Ge", 0.7462, 0.4994, 0.3357], ["Si", 0.1223, 0.125, 0.2932], ["Ge", 0.3778, 0.375, 0.2932], ["Si", 0.1223, 0.625, 0.2932], ["Ge", 0.3778, 0.875, 0.2932], ["Si", 0.6223, 0.125, 0.2932], ["Ge", 0.8778, 0.375, 0.2932], ["Si", 0.6223, 0.625, 0.2932], ["Ge", 0.8778, 0.875, 0.2932], ["Si", 0.0027, 0.0, 0.2513], ["Ge", 0.2472, 0.25, 0.2513], ["Si", 0.0027, 0.5, 0.2513], ["Ge", 0.2472, 0.75, 0.2513], ["Si", 0.5027, 0.0, 0.2513], ["Ge", 0.7472, 0.25, 0.2513], ["Si", 0.5027, 0.5, 0.2513], ["Ge", 0.7472, 0.75, 0.2513], ["Si", 0.1223, 0.375, 0.2094], ["Ge", 0.3778, 0.125, 0.2094], ["Si", 0.1223, 0.875, 0.2094], ["Ge", 0.3778, 0.625, 0.2094], ["Si", 0.6223, 0.375, 0.2094], ["Ge", 0.8778, 0.125, 0.2094], ["Si", 0.6223, 0.875, 0.2094], ["Ge", 0.8778, 0.625, 0.2094], ["Si", 0.0027, 0.25, 0.1675], ["Ge", 0.2472, 0.0, 0.1675], ["Si", 0.0027, 0.75, 0.1675], ["Ge", 0.2472, 0.5, 0.1675], ["Si", 0.5027, 0.25, 0.1675], ["Ge", 0.7472, 0.0, 0.1675], ["Si", 0.5027, 0.75, 0.1675], ["Ge", 0.7472, 0.5, 0.1675], ["Si", 0.1223, 0.125, 0.1256], ["Ge", 0.3778, 0.375, 0.1256], ["Si", 0.1223, 0.625, 0.1256], ["Ge", 0.3778, 0.875, 0.1256], ["Si", 0.6223, 0.125, 0.1256], ["Ge", 0.8778, 0.375, 0.1256], ["Si", 0.6223, 0.625, 0.1256], ["Ge", 0.8778, 0.875, 0.1256], ["Si", 0.0031, 0.995, 0.0833], ["Ge", 0.2397, 0.2554, 0.0844], ["Si", 0.9973, 0.5061, 0.0831], ["Ge", 0.2533, 0.7511, 0.0822], ["Si", 0.5025, 0.001, 0.0834], ["Ge", 0.7405, 0.2528, 0.0828], ["Si", 0.5038, 0.501, 0.0833], ["Ge", 0.7396, 0.757, 0.0851], ["Si", 0.1084, 0.3757, 0.0412], ["Ge", 0.3765, 0.1348, 0.0442], ["Si", 0.134, 0.878, 0.0388], ["Ge", 0.3968, 0.6373, 0.0401], ["Si", 0.6125, 0.3748, 0.0381], ["Ge", 0.8706, 0.1195, 0.045], ["Si", 0.603, 0.8613, 0.0415], ["Ge", 0.8614, 0.626, 0.0429], ["Si", 0.0006, 0.2268, 0.0032], ["Ge", 0.2328, 0.0361, 0.0006], ["Si", 0.936, 0.7594, 0.9926], ["Ge", 0.2628, 0.494, 0.009], ["Si", 0.4595, 0.2741, 0.9979], ["Ge", 0.7471, 0.9812, 0.005], ["Si", 0.5148, 0.7022, 0.9814], ["Ge", 0.741, 0.5009, 0.9985], ["Sr", 0.3947, 0.7182, 0.6651], ["Al", 0.718, 0.7506, 0.7247], ["O", 0.5428, 0.3828, 0.764], ["O", 0.3836, 0.1929, 0.8012], ["Al", 0.142, 0.6685, 0.6042], ["O", 0.0783, 0.7862, 0.0032], ["Al", 0.8701, 0.4014, 0.9432], ["O", 0.052, 0.4165, 0.7354], ["O", 0.515, 0.3735, 0.8513], ["Sr", 0.2508, 0.9862, 0.4908], ["O", 0.9397, 0.701, 0.946], ["Al", 0.5075, 0.9574, 0.6823], ["O", 0.8204, 0.5118, 0.6418], ["O", 0.4082, 0.0463, 0.5394], ["O", 0.7758, 0.6687, 0.5383], ["O", 0.2524, 0.7737, 0.4702], ["Al", 0.7748, 0.3714, 0.664], ["O", 0.9976, 0.4111, 0.8487], ["O", 0.3172, 0.5063, 0.8866], ["Al", 0.4068, 0.5081, 0.6124], ["O", 0.5, 0.6258, 0.8377], ["Al", 0.8502, 0.4608, 0.8547], ["O", 0.3524, 0.3708, 0.9856], ["O", 0.2434, 0.5423, 0.5961], ["O", 0.3692, 0.3757, 0.4334], ["Al", 0.906, 0.7385, 0.5611], ["Al", 0.8667, 0.7555, 0.8957], ["Al", 0.888, 0.6528, 0.6483], ["O", 0.7131, 0.8025, 0.901], ["Sr", 0.143, 0.5764, 0.8365], ["O", 0.2411, 0.6667, 0.7199], ["O", 0.4377, 0.6295, 0.9466], ["Sr", 0.6566, 0.0164, 0.7682], ["Sr", 0.1633, 0.5903, 0.505], ["O", 0.2368, 0.195, 0.462], ["Al", 0.7944, 0.2325, 0.8078], ["O", 0.3355, 0.1735, 0.8876], ["Sr", 0.6295, 0.2201, 0.8897], ["O", 0.5899, 0.8177, 0.7015], ["O", 0.5389, 0.963, 0.6299], ["O", 0.5161, 0.865, 0.8083], ["Al", 0.4118, 0.4908, 0.8447], ["O", 0.2948, 0.0094, 0.9517], ["O", 0.6312, 0.8908, 0.5259], ["O", 0.8738, 0.8883, 0.987], ["O", 0.9843, 0.4704, 0.4633], ["O", 0.0684, 0.1922, 0.9005], ["Sr", 0.6331, 0.8035, 0.5976], ["O", 0.8664, 0.1989, 0.8538], ["O", 0.0509, 0.6786, 0.5598], ["Sr", 0.4108, 0.2949, 0.5063], ["Sr", 0.305, 0.9853, 0.6015], ["Al", 0.7446, 0.7984, 0.5074], ["O", 0.355, 0.9155, 0.6884], ["Sr", 0.917, 0.0635, 0.9194], ["Sr", 0.43, 0.5981, 0.7567], ["O", 0.1312, 0.0765, 0.6465], ["Sr", 0.927, 0.573, 0.7468], ["Sr", 0.3466, 0.9774, 0.7637], ["Al", 0.0725, 0.6024, 0.9392], ["O", 0.4757, 0.9849, 0.4626], ["Al", 0.2305, 0.2, 0.652], ["O", 0.548, 0.4789, 0.466], ["Sr", 0.6822, 0.4896, 0.5873], ["O", 0.5333, 0.0767, 0.7154], ["O", 0.1422, 0.2193, 0.8238], ["O", 0.193, 0.3782, 0.5283], ["O", 0.9072, 0.2632, 0.9667], ["Al", 0.2394, 0.387, 0.5782], ["O", 0.7683, 0.3897, 0.7183], ["O", 0.9532, 0.8742, 0.8778], ["O", 0.7134, 0.021, 0.9534], ["O", 0.7756, 0.4037, 0.8997], ["O", 0.8797, 0.1332, 0.5268], ["O", 0.636, 0.3364, 0.6403], ["Sr", 0.4764, 0.2855, 0.6912], ["O", 0.0516, 0.6995, 0.7869], ["O", 0.1338, 0.61, 0.429], ["O", 0.021, 0.023, 0.4652], ["O", 0.7811, 0.8369, 0.7649], ["O", 0.1656, 0.3071, 0.6159], ["O", 0.641, 0.1947, 0.8146], ["O", 0.8377, 0.6205, 0.8656], ["Al", 0.6206, 0.9119, 0.9266], ["O", 0.2105, 0.5668, 0.9636], ["Al", 0.4088, 0.0893, 0.9246], ["O", 0.302, 0.7417, 0.797], ["O", 0.6341, 0.1173, 0.4285], ["Al", 0.0206, 0.2526, 0.8554], ["O", 0.7806, 0.4067, 0.8057], ["O", 0.7549, 0.3598, 0.5373], ["O", 0.1428, 0.8975, 0.7487], ["O", 0.613, 0.154, 0.5185], ["O", 0.534, 0.8333, 0.9615], ["O", 0.8677, 0.8845, 0.4311], ["O", 0.6771, 0.6082, 0.7543], ["Al", 0.754, 0.2226, 0.5127], ["Sr", 0.2181, 0.3251, 0.7676], ["Sr", 0.9922, 0.1728, 0.6007], ["O", 0.7932, 0.2749, 0.4623], ["O", 0.888, 0.864, 0.5251], ["Sr", 0.2143, 0.3294, 0.9236], ["O", 0.4039, 0.3837, 0.5775], ["O", 0.047, 0.6428, 0.6461], ["O", 0.8406, 0.7091, 0.6947], ["O", 0.0989, 0.0276, 0.5441], ["Sr", 0.6871, 0.7381, 0.8192], ["O", 0.319, 0.4776, 0.8031], ["Sr", 0.9814, 0.9213, 0.7955], ["Al", 0.2762, 0.1414, 0.8389], ["O", 0.7225, 0.7229, 0.4617], ["O", 0.2401, 0.265, 0.6995], ["O", 0.3748, 0.1706, 0.6347], ["Sr", 0.185, 0.9025, 0.891], ["Sr", 0.7621, 0.5022, 0.4822], ["Sr", 0.1698, 0.4764, 0.6779], ["O", 0.4854, 0.2041, 0.9553], ["Al", 0.4127, 0.7724, 0.834], ["Al", 0.5119, 0.2854, 0.8059], ["Al", 0.5392, 0.0136, 0.5123], ["Sr", 0.0427, 0.2649, 0.4885], ["Sr", 0.5544, 0.1713, 0.5992], ["O", 0.8543, 0.137, 0.7719], ["O", 0.6432, 0.6244, 0.9784], ["O", 0.3895, 0.4906, 0.6646], ["Sr", 0.9649, 0.2303, 0.7167], ["O", 0.0091, 0.464, 0.9344], ["O", 0.5304, 0.0168, 0.902], ["O", 0.1076, 0.1382, 0.9851], ["O", 0.5094, 0.6235, 0.6037], ["O", 0.3565, 0.7687, 0.8833], ["Sr", 0.1355, 0.8766, 0.6775], ["O", 0.1496, 0.6812, 0.9027], ["O", 0.2357, 0.7853, 0.6175], ["O", 0.8802, 0.2589, 0.6537], ["Al", 0.1821, 0.7479, 0.7614], ["Al", 0.9672, 0.0031, 0.5176], ["Al", 0.3095, 0.6433, 0.9142], ["O", 0.8505, 0.7578, 0.6097], ["Sr", 0.6172, 0.5798, 0.9044], ["Al", 0.6875, 0.4463, 0.7589], ["O", 0.2433, 0.991, 0.8311]]}, "definitions": "The barrier for holes is the channel's valence edge less the insulator's, and that for electrons is the insulator's conduction edge less the channel's. By our own rule, the glass's valence edge passes over one filled level for every 20 anions, which in oxides usually puts it 0.2 to 0.7 eV under the highest, and with nitrogen can put it further. Its conduction edge passes over up to as many empty levels that are spread over fewer than ten atoms.", "run_times": ["r²SCAN and HSE06 on the channel's crystal in our DFT code (8 atoms): 40 s on 16 vCPUs (AMD EPYC).", "melt, quench and vibrations of the glass with PET-MAD, 6 runs (108 atoms): 1,453 to 2,055 s each on 4 vCPUs (AMD EPYC).", "r²SCAN relaxation of the glass in our DFT code, 6 runs (108 atoms): 130 to 742 s each on 16 vCPUs (AMD EPYC).", "levels of the glass in our DFT code, once with HSE06 and twice with dielectric-dependent PBE0, 6 runs (108 atoms): 203 to 327 s each on 16 vCPUs (AMD EPYC).", "melt and quench of the insulator on the channel with PET-MAD, 10 runs (230 atoms): 912 to 2,206 s each on 16 vCPUs (AMD EPYC).", "r²SCAN relaxation of the stack in our DFT code, 10 runs (230 atoms): 194 to 868 s each on 16 vCPUs (AMD EPYC, Intel Xeon)."]}